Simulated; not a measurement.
{"formula": "NaTl4I5", "space_group": "Immm", "property": "electric field gradients and quadrupole couplings", "method": {"name": "r²SCAN+rVV10", "program": "dft", "known_error": "In our tests on 74 crystals, 83 quadrupole couplings of various elements lay typically 10% from the measured ones, and within 25% four times in five, though small ones can be far off."}, "notes": ["The gradients are for atoms at rest. Vzz is the tensor's principal value of largest size. A coupling is the size of eQVzz/h, for the isotope's tabulated quadrupole moment Q (Stone, IAEA, INDC(NDS)-0833, 2021). A site's number counts its element's sites in the structure's order.", "Spin–orbit coupling is left out, which can move the gradients at and beside Tl and I. In our tests it moved some heavy elements' by next to nothing, and Bi's in Bi₂Se₃ by over half.", "We haven't compared a gradient at Tl1 and Tl2 with measurement, so the known error doesn't cover it.", "The remaining notes are on the crystal's structure and ground state.", "Without spin–orbit coupling, the gap in r²SCAN+rVV10 of a halide of Tl or Pb is typically about 10% too narrow.", "With spin–orbit coupling a gap in r²SCAN+rVV10 is usually too narrow, so it needn't be nearer the real one than the gap without."], "values": {"sites": {"Na": {"Vzz_1e21_V_per_m2": 0.41, "asymmetry": 0.47, "isotope": "23Na", "quadrupole_coupling_size_MHz": 1.04, "highest_NQR_line_MHz": 0.538}, "Tl1": {"Vzz_1e21_V_per_m2": 2.05, "asymmetry": 0.8}, "Tl2": {"Vzz_1e21_V_per_m2": 1.4, "asymmetry": 0.33}, "I1": {"Vzz_1e21_V_per_m2": -5.77, "asymmetry": 0.56, "Vzz_axis": "along b (towards a neighbouring Na)", "isotope": "127I", "quadrupole_coupling_size_MHz": 96.0, "highest_NQR_line_MHz": 27.3}, "I2": {"Vzz_1e21_V_per_m2": 2.37, "asymmetry": 0.31, "Vzz_axis": "along b (towards a neighbouring Tl)", "isotope": "127I", "quadrupole_coupling_size_MHz": 39.4, "highest_NQR_line_MHz": 11.6}, "I3": {"Vzz_1e21_V_per_m2": -2.09, "asymmetry": 0.73, "Vzz_axis": "along a", "isotope": "127I", "quadrupole_coupling_size_MHz": 34.8, "highest_NQR_line_MHz": 9.63}}}, "structure": {"cell": {"a": 4.757, "b": 6.875, "c": 24.593}, "sites": [["Na", "2a", 0, 0, 0], ["Tl", "4i", 0, 0, 0.1939], ["Tl", "4i", 0, 0, 0.3995], ["I", "2d", 0.5, 0, 0.5], ["I", "4j", 0.5, 0, 0.0881], ["I", "4j", 0.5, 0, 0.2953]], "relaxed_in": "r²SCAN+rVV10", "starting_structure": "a calculated one from the Alexandria database"}, "ground_state": {"method": "r²SCAN+rVV10", "program": "dft", "energy_above_hull_meV_per_atom": 24, "magnetic_order": "none"}, "notes_on_the_results": {"notes": ["By Löwdin's projections, I1's p orbital along the axis of Vzz holds 1.89 electrons, and the two across it 1.74 each on average; I2's p orbital along the axis of Vzz holds 1.75 electrons, and the two across it 1.82 each on average; I3's p orbital along the axis of Vzz holds 1.75 electrons, and the two across it 1.74 each on average. These counts move charge from anions to cations, so they compare only between sites with like neighbours, and to about 0.03 electron. In our tests an imbalance of under 0.2 electron followed the gradient poorly."]}, "run_times": {"this_property": ["r²SCAN+rVV10 single point with electric field gradients (10 atoms, 96 k-points): 30 s on 4 vCPUs (Intel Xeon).", "r²SCAN+rVV10 single point (10 atoms, 96 k-points): 44 s on 4 vCPUs (Intel Xeon).", "Together these used 4.9 vCPU-minutes."]}}